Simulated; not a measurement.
{"formula": "NbMnRh6", "space_group": "P4/mmm", "property": "electric field gradients and quadrupole couplings", "method": {"name": "r²SCAN", "program": "dft", "known_error": "In our tests on 74 crystals, none a known magnet or with a U, 83 quadrupole couplings lay typically 10% from the measured ones, but small ones can be far off, and in four salts with nearly degenerate d orbitals Fe's Mössbauer splittings were mostly 1.6 to 3 times too large."}, "notes": ["The gradients are for atoms at rest. Vzz is the tensor's principal value of largest size. A coupling is the size of eQVzz/h, for the isotope's tabulated quadrupole moment Q (Stone, IAEA, INDC(NDS)-0833, 2021). A site's number counts its element's sites in the structure's order.", "The remaining notes are on the crystal's structure and ground state.", "r²SCAN can give a metal moments that are too large, or that the real one lacks, and can choose the wrong order."], "caution": "Some of these results are doubtful; see the notes after them.", "values": {"sites": {"Nb": {"Vzz_1e21_V_per_m2": -1.74, "asymmetry": 0.06, "Vzz_axis": "along c", "isotope": "93Nb", "quadrupole_coupling_size_MHz": 13.5, "highest_NQR_line_MHz": 2.25}, "Mn": {"Vzz_1e21_V_per_m2": -0.32, "asymmetry": 0.07, "isotope": "55Mn", "quadrupole_coupling_size_MHz": 2.56, "highest_NQR_line_MHz": 0.768}, "Rh1": {"Vzz_1e21_V_per_m2": 5.71, "asymmetry": 0.14}, "Rh2": {"Vzz_1e21_V_per_m2": -2.2, "asymmetry": 0.26}}}, "structure": {"cell": {"a": 5.435, "c": 3.83}, "sites": [["Nb", "1a", 0, 0, 0], ["Mn", "1c", 0.5, 0.5, 0], ["Rh", "2f", 0, 0.5, 0], ["Rh", "4k", 0.2512, 0.2512, 0.5]], "relaxed_in": "r²SCAN", "starting_structure": "a calculated one from the Alexandria database"}, "ground_state": {"method": "r²SCAN", "program": "dft", "energy_above_hull_meV_per_atom": 3, "magnetic_order": "antiferromagnetic"}, "notes_on_the_results": {"notes": ["By Löwdin's projections, Nb's d orbitals hold 4.11 electrons, and dxy + dx²−y² − (dxz + dyz)/2 − dz² is 0.00, with z along the axis of Vzz. These counts move charge from anions to cations, so they compare only between sites with like neighbours, and to about 0.03 electron. A positive imbalance makes Vzz more positive, but uneven p orbitals, which aren't counted, often outweigh it.", "At Mn, Rh1 and Rh2, a coarser mesh of k-points may change the gradient by up to a quarter, or by 0.04 × 10²¹ V/m² where it is small.", "The gradients are those of the magnetic state, whose order, uneven filling of the orbitals or slight distortion can give a site a gradient or an asymmetry that the structure's symmetry forbids. Where it makes a site's atoms differ, the largest is given. Vzz runs from +4.70 to +5.71 at Rh1. An NQR line leaves out the hyperfine field of that order, which would split it."]}, "run_times": {"this_property": ["r²SCAN single point with electric field gradients, 2 runs (16 atoms, spin-polarised): 44 s (420 k-points) and 64 s (840 k-points) on 16 vCPUs (AMD EPYC).", "r²SCAN single point (16 atoms, 420 k-points, spin-polarised): 43 s on 16 vCPUs (AMD EPYC).", "Together these used 40 vCPU-minutes."]}}